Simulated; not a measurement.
{"formula": "Ir2Cd3H12", "space_group": "P1", "property": "Mössbauer parameters", "of": {"nucleus": "193Ir"}, "method": {"name": "r²SCAN", "program": "dft", "known_error": "These runs use's own PAW data, which differ from the ground state's."}, "notes": ["Spin–orbit coupling is left out, which can move the gradients at and beside Ir. In our tests it moved some heavy elements' by next to nothing, and Bi's in Bi₂Se₃ by over half.", "The line was fitted to shifts from −2.26 to +0.26 mm/s, so one outside that range may be further off.", "The remaining notes are on the crystal's structure and ground state.", "The gap in r²SCAN is typically 20 to 30% too narrow, by our tests."], "values": {"sites": {"Ir1": {"isomer_shift_mm_per_s": 0.31, "quadrupole_splitting_mm_per_s": -1.48, "Vzz_1e21_V_per_m2": -8.74, "asymmetry": 0.78, "Vzz_axis": "at 25° to its shortest bond (to H)"}, "Ir2": {"isomer_shift_mm_per_s": 0.34, "quadrupole_splitting_mm_per_s": -1.96, "Vzz_1e21_V_per_m2": -11.8, "asymmetry": 0.67, "Vzz_axis": "at 31° to its shortest bond (to H)"}}, "mean_isomer_shift_mm_per_s": 0.32}, "structure": {"cell": {"a": 4.71, "b": 4.955, "c": 8.784, "alpha": 75.89, "beta": 88.63, "gamma": 60.55}, "sites": [["Ir", "1a", 0, 0, 0], ["Ir", "1a", 0.4747, 0.1172, 0.4865], ["Cd", "1a", 0.1528, 0.7753, 0.473], ["Cd", "1a", 0.3509, 0.3168, 0.1384], ["Cd", "1a", 0.5223, -0.0289, 0.8229], ["H", "1a", 0.0359, 0.2727, 0.8598], ["H", "1a", -0.013, 0.1935, 0.1326], ["H", "1a", 0.1352, 0.227, 0.3766], ["H", "1a", 0.1967, 0.3259, 0.594], ["H", "1a", 0.3937, 0.7603, 0.0652], ["H", "1a", 0.5137, 0.4083, 0.3671], ["H", "1a", 0.5273, 0.7763, 0.6124], ["H", "1a", 0.6145, 0.2887, 0.9332], ["H", "1a", 0.693, 0.8774, 0.3754], ["H", "1a", 0.7706, 0.0929, 0.5956], ["H", "1a", 0.8911, 0.787, 0.1381], ["H", "1a", 1.0322, 0.7889, 0.8725]], "relaxed_in": "r²SCAN", "starting_structure": "a guess, made by putting other elements into another crystal's structure, and relaxing or resizing it with learned potentials"}, "ground_state": {"method": "r²SCAN", "program": "dft", "energy_above_hull_meV_per_atom": 0, "magnetic_order": "none"}, "notes_on_the_results": {"notes": ["The parameters are for atoms at rest. Velocities are for the γ ray of 73 keV. The splitting has the sign of eQVzz, for the ground level's tabulated quadrupole moment Q of +751 mb (Stone, IAEA, INDC(NDS)-0833, 2021). A site's number counts its element's sites in the structure's order.", "By Löwdin's projections in the DFT code, Ir1's d orbitals hold 8.14 electrons, and dxy + dx²−y² − (dxz + dyz)/2 − dz² is −0.01, with z along the axis of Vzz; Ir2's d orbitals hold 8.15 electrons, and dxy + dx²−y² − (dxz + dyz)/2 − dz² is −0.04, with z along the axis of Vzz. These counts move charge from anions to cations, so they compare only between sites with like neighbours, and to about 0.03 electron. A positive imbalance makes Vzz more positive, but uneven p orbitals, which aren't counted, often outweigh it.", "The isomer shift is against Ir metal, from the density at the nucleus by a straight line that is fitted to the measured shifts of 7 sites. So few sites make the known error itself unsure, and five of them are complex ions, which we calculated in salts of our own choice."]}, "run_times": {"this_property": ["r²SCAN single point with electric field gradients (17 atoms, 256 k-points): 96 s on 4 vCPUs (Intel Xeon).", "r²SCAN single point (17 atoms, 256 k-points): 12 s on 16 vCPUs (AMD EPYC).", "Together these used 9.6 vCPU-minutes."]}}